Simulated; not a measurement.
{"fragment": "MoOCl3", "formula": "MoOCl3", "covered_by": "H*, 12 in the cell, or 10.7 a nm²", "face": "Mo(110)", "about": "Part of a network of reactions for the thermal atomic layer deposition of Mo on itself. The slab was cut from the crystal at rev-vdW-DF2's lattice (a = 3.149 Å), and is 6.7 Å thick, with its lowest 50% of atoms held. In rev-vdW-DF2's tests of this slab with Cl, CO and an adatom, a finer k-mesh than the energies' moved an energy of adsorption by up to 0.03 eV (1.5%), a wider cell (where the site was the same) by 0.02 eV (0.8%), and more held layers by 0.02 eV (0.9%), where the percentages are of those energies' mean size. ", "method": "Plane-wave PAW DFT in our DFT code. rev-vdW-DF2 made the structures and vibrations, from starts that learned potentials proposed, and r²SCAN+rVV10, optB88-vdW and RPBE are single points on those structures. optB88-vdW is close kin to rev-vdW-DF2, so their agreement shows little. RPBE has no dispersion, so it binds large fragments too weakly, to the slab and to each other. A star marks what is adsorbed. Energies are electronic, with no zero-point energy unless they say so. PET-MAD ran with D3 dispersion. The slab is Mo64, with its lowest 32 atoms held, in a cell of 1.12 nm² by 22.5 Å, with a dipole correction. Its k-mesh is 2×2 shifted for structures and 3×3 for energies, which are extrapolated from a Gaussian smearing of 0.2 eV. Each energy had a search for lower electronic states. rev-vdW-DF2's also tested for a magnet, and the other methods have spin only where it found one. In a bond or a structure the slab's atoms are marked (s) and the layer's (l), and z is from the slab's highest atom under the layer alone. Atoms count as bonded within 1.22 times the sum of their covalent radii plus 0.1 Å, and hollows of different stacking aren't told apart. Wavenumbers are with the slab held still, so by the reduced mass the stretch of a bond to one of its atoms is too low, by up to about half where that atom is much the lighter. The layer is held still too, so the stretch of a heavy atom's bond to one of its light atoms can be several times too low. The layer's copies are spectators, and whatever the equation names is added to them. Every structure has that same count, which stay whole on the slab but are arranged anew, and its energy is taken against the layer alone, as its own search arranged it, which needn't be the lowest way. What is added can squeeze the spectators into the rest of a small cell, which can cost more than on a wide face at this coverage. Only a metal atom that is added, bare or in a complex, may bond to spectators, and not if one of its ligands is their like. Any other bond to one counts as another species, and so as another step. Whether such a layer would form, or last at a process's temperature, isn't tested here.", "the_layer_alone_in_rev-vdW-DF2": {"copies_by_their_bonds": {"H to 3 Mo": 12}}, "known_errors": ["Against 9 binding energies of H, O and small molecules on Ru, Rh and Ir, derived from measurements, the mean absolute error was 0.33 eV (29% of the mean size) in rev-vdW-DF2, 0.49 (43%) in r²SCAN+rVV10, 0.33 (29%) in optB88-vdW and 0.29 (25%) in RPBE. In rev-vdW-DF2, all of them were too strong. RPBE's error is mostly that of NH₃ and two alkanes, which it binds too weakly or not at all. In rev-vdW-DF2, 7 differences between them of over 0.2 eV (0.61 on average) were 25% off, and 100% had the right sign. So rev-vdW-DF2 missed our pass mark (0.2 eV and 25%, with differences under 50% off and 85% right in sign). Trends between faces are barely tested. No measured case had a halogen, a precursor or a large ligand, or was on Mo or a compound.", "In all 26 whole reactions that were checked against tabulated enthalpies (of metal halides, carbonyls and RuO₄), all four methods put the way from the gaseous precursor to the film too far uphill, by a mean 1.6 to 1.9 eV a molecule (47% to 57% of the mean size). Their spread doesn't show this error, and how it's shared among the steps is unknown.", "That check is of clean faces. Among spectators only two values were checked, water's binding among O on Ru and CO's barrier to burning among O on Rh (with 0.44 of a layer, against the measured 0.5), and the mean absolute error was 0.18 eV (20% of the mean size) in rev-vdW-DF2, 0.33 (37%) in r²SCAN+rVV10, 0.18 (21%) in optB88-vdW and 0.27 (30%) in RPBE. These are too few for a pass.", "A lower arrangement may exist. A fragment that is no step's reactant has seldom had such a start.", "Of 161 random states and tops on covered faces, a search twice as long from another seed found one lower by over 0.1 eV for 29 (18%), by 1.12 eV at most, and only a higher one for 25. It found one for 1 of the 2 that had none.", "In 14 random cases with no spin in the narrower cells, VASP's r²SCAN+rVV10 gave the saddles' heights over their two ends within 0.008 eV of this program's on average (1.0% of their mean size), and 0.04 eV at worst."], "search": "The learned potential PET-MAD relaxed 56 starts, and then 32 changes to the lowest. The starts brought the free molecule down onto the layer or into a hole in it, or took its poses from the clean face, so a lower form may lie behind a barrier. Some were set aside, as it broke up (8 starts). Another learned potential relaxed the lowest again. DFT relaxed 3 of the proposed structures.", "reaction": "MoOCl3(g) → MoOCl3*", "its_energy_eV": {"covered": {"rev-vdW-DF2": -4.35, "r²SCAN+rVV10": -4.73, "optB88-vdW": -4.24, "RPBE": -2.03, "range": "2.70 eV, 70% of their mean size (0.49 eV without RPBE)", "signs": "agree"}, "clean": {"rev-vdW-DF2": -5.36, "r²SCAN+rVV10": -5.81, "optB88-vdW": -5.28, "RPBE": -3.18}}, "rise_from_the_clean_face_eV": {"rev-vdW-DF2": 1.01, "r²SCAN+rVV10": 1.08, "optB88-vdW": 1.04, "RPBE": 1.14, "range": "0.13 eV, 12% of their mean size (0.07 eV without RPBE)", "signs": "agree"}, "entrance": "PET-MAD pressed the molecule through the layer onto the slab and lifted it off in several ways, and DFT relaxed only the highest point of the lowest one or two, with the height of its centre held and springs that keep its bonds from stretching far, which can raise it. A point whose layer then moved by over 0.8 Å is passed over, so the easiest way in may be lower. It lay 2.6 Å from the slab, and at -0.98 eV against the free molecule in rev-vdW-DF2. So no clear barrier over the gas was seen, but the potential may hide one further in. In rev-vdW-DF2 it takes 0.5 eV/Å to hold it there, so it's on a steep slope, and the top lies elsewhere.", "in_rev-vdW-DF2": {"bonded": "Mo to 4 Mo; Cl to 1 Mo; Cl to 3 Mo; Cl to 2 Mo; O to 3 Mo", "bonded_on_the_clean_face": "Mo to 4 Mo; Cl to 3 Mo; Cl to 2 Mo (×2); O to 3 Mo", "bonds_to_the_slab_Å": {"Mo1–Mo(s)": [2.39, 2.59, 3.04, 3.43], "Cl2–Mo(s)": [2.73], "Cl3–Mo(s)": [2.58, 2.66, 2.76], "Cl4–Mo(s)": [2.59, 2.96], "O5–Mo(s)": [2.08, 2.15, 2.23]}, "own_bonds_Å": {"Mo1–Cl2": 2.37, "Mo1–Cl3": 2.57, "Mo1–Cl4": 2.47, "Mo1–O5": 2.07}, "bader_charge_e": -1.76, "bader_charges_e": {"Mo1": 0.99, "Cl2": -0.55, "Cl3": -0.56, "Cl4": -0.55, "O5": -1.09}, "work_function_eV": {"the_layer_alone": 4.84, "with_it": 4.75}, "wavenumbers_cm-1": "73 89 99 115 139 153 165 181 208 235 249 279 319 405 491", "to_the_nearest_spectators_Å": ["Cl4–H(l) 2.62", "O5–H(l) 2.69", "Cl2–H(l) 2.71"], "structure_Å": "Mo1 0.00 0.00 2.00; Cl2 1.71 1.47 2.72; Cl3 1.85 -1.79 2.07; Cl4 -1.50 -1.91 2.43; O5 -1.81 0.79 1.39; Mo(s) 0.62 -1.03 -0.07; Mo(s) -0.38 1.58 -0.01; Mo(s) 2.36 1.57 0.08; Mo(s) -2.16 -0.99 0.10; Mo(s) 1.52 -3.57 -0.01; Mo(s) 3.33 -1.05 0.00; Mo(s) -1.23 -3.53 -0.03; Mo(s) -3.09 1.62 -0.01; H(l) -3.75 -1.96 1.10; H(l) -2.67 3.32 1.10; H(l) 2.79 3.31 1.05"}, "doubts": ["Some of these results are doubtful; see the notes after them."], "notes_on_the_results": {"doubts": ["On PET-MAD 8 of 56 starts of MoOCl3* broke up, so it may split where it reaches the slab, as most of those starts put it in a ready hole in the layer. Its state is only the lowest that stayed whole.", "In rev-vdW-DF2 1 of 5 starts of MoOCl3* on the clean face didn't stay as they were. The lowest of those became MoOCl2* + Cl*, 0.23 eV below the given state, which may be short-lived.", "On PET-MAD 60 of 64 starts of MoOCl3* on the clean face broke up, so it may split as it lands. Its state is only the lowest that stayed whole."]}, "run_times": ["a search for a fragment's layers with the learned potential PET-MAD (90 atoms): 822 s on 16 vCPUs (AMD EPYC).", "anneals by molecular dynamics, and relaxations with a learned potential, and not DFT (76 atoms): 95 s on one shared H100.", "relaxations with a learned potential, and not DFT, 2 runs (76 to 81 atoms): 1 to 2 s each on one shared H100.", "rev-vdW-DF2 relaxation of a slab in our DFT code, 7 runs (76 to 81 atoms): 32 to 278 s each on 16 vCPUs (AMD EPYC, Intel Xeon).", "rev-vdW-DF2 single point on a slab in our DFT code, with a search for lower electronic states, 7 runs (76 to 81 atoms): 19 to 1,273 s each on 16 vCPUs (AMD EPYC, Intel Xeon).", "a search for a fragment's poses with the learned potential PET-MAD (69 atoms): 358 s on 16 vCPUs (AMD EPYC).", "a search for a fragment's poses among spectators with the learned potential PET-MAD (81 atoms): 523 s on 16 vCPUs (AMD EPYC).", "r²SCAN+rVV10 single point on a slab in our DFT code, with a search for lower electronic states, 4 runs (76 to 81 atoms): 164 to 950 s each on 16 vCPUs (AMD EPYC, Intel Xeon).", "optB88-vdW single point on a slab in our DFT code, with a search for lower electronic states, 4 runs (76 to 81 atoms): 36 to 546 s each on 16 vCPUs (AMD EPYC, Intel Xeon).", "RPBE single point on a slab in our DFT code, with a search for lower electronic states, 4 runs (76 to 81 atoms): 33 to 296 s each on 16 vCPUs (AMD EPYC, Intel Xeon).", "rev-vdW-DF2 force constants of an adsorbate by finite differences in our DFT code (81 atoms): 731 s on 16 vCPUs (Intel Xeon).", "rev-vdW-DF2 relaxation with a molecule's height held in our DFT code, with the learned potential PET-MAD choosing the steps, 2 runs (81 atoms): 248 to 525 s each on 16 vCPUs (AMD EPYC, Intel Xeon)."]}